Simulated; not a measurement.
{"formula": "Ti2Ta2C3", "space_group": "C2/m", "property": "electric field gradients and quadrupole couplings", "method": {"name": "r²SCAN", "program": "dft", "known_error": "In our tests on 74 crystals, 83 quadrupole couplings of various elements lay typically 10% from the measured ones, and within 25% four times in five, though small ones can be far off."}, "notes": ["The gradients are for atoms at rest. Vzz is the tensor's principal value of largest size. A coupling is the size of eQVzz/h, for the isotope's tabulated quadrupole moment Q (Stone, IAEA, INDC(NDS)-0833, 2021). A site's number counts its element's sites in the structure's order.", "Spin–orbit coupling is left out, which can move the gradients at and beside Ta. In our tests it moved some heavy elements' by next to nothing, and Bi's in Bi₂Se₃ by over half."], "caution": "Some of these results are doubtful; see the notes after them.", "structure": {"cell": {"a": 10.37, "b": 3.117, "c": 5.326, "beta": 101.69}, "sites": [["Ti", "4i", 0.1375, 0, 0.3663], ["Ta", "4i", 0.377, 0, 0.1182], ["C", "2a", 0, 0, 0], ["C", "4i", 0.2496, 0, 0.7477]], "relaxed_in": "r²SCAN", "starting_structure": "a calculated one from the Alexandria database"}, "values": {"sites": {"Ti": {"Vzz_1e21_V_per_m2": -4.58, "asymmetry": 0.47, "Vzz_axis": "towards a neighbouring C", "isotope": "49Ti", "quadrupole_coupling_size_MHz": 27.3, "highest_NQR_line_MHz": 5.72}, "Ta": {"Vzz_1e21_V_per_m2": 17.7, "asymmetry": 0.14, "isotope": "181Ta", "quadrupole_coupling_size_MHz": 1357, "highest_NQR_line_MHz": 290}, "C1": {"Vzz_1e21_V_per_m2": 0.46, "asymmetry": 0.35}, "C2": {"Vzz_1e21_V_per_m2": -0.41, "asymmetry": 0.85}}}, "ground_state": {"method": "r²SCAN", "program": "dft", "energy_above_hull_meV_per_atom": 21, "magnetic_order": "none"}, "notes_on_the_results": {"notes": ["At Ta, C1 and C2, a coarser mesh of k-points may change the gradient by up to a quarter, or by 0.04 × 10²¹ V/m² where it is small.", "Where the asymmetry is near 1, Vzz's sign and axis say little."]}, "run_times": {"this_property": ["r²SCAN single point with electric field gradients, 2 runs (7 atoms): 11 s (2,304 k-points) and 19 s (5,120 k-points) on 16 vCPUs (AMD EPYC)."]}}